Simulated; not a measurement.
{"formula": "AuSb3", "space_group": "Cmmm", "property": "Mössbauer parameters", "of": {"nucleus": "121Sb"}, "method": {"name": "r²SCAN+rVV10", "program": "dft", "known_error": "In our tests its isomer shifts missed 16 measured ones by 0.5 mm/s on average, and its quadrupole couplings missed 83 measured ones of various elements, three of them Sb's, by 10% in the median."}, "notes": ["The parameters are for atoms at rest. Velocities are for the γ ray of 37.13 keV. The coupling is eQVzz, for the ground level's tabulated quadrupole moment Q of −543 mb (Stone, IAEA, INDC(NDS)-0833, 2021). A site's number counts its element's sites in the structure's order.", "The isomer shift is against InSb, from the density at the nucleus by a straight line that is fitted to the measured shifts of 16 sites. In our tests that line put InSb itself at +0.47 mm/s, and not at zero. How well it ranks similar crystals hasn't been tested.", "Spin–orbit coupling is left out, which can move the gradients at and beside Au and Sb. In our tests it moved some heavy elements' by next to nothing, and Bi's in Bi₂Se₃ by over half.", "Where the asymmetry is near 1, the signs and Vzz's axis say little."], "caution": "Some of these results are doubtful; see the notes after them.", "values": {"sites": {"Sb1": {"isomer_shift_mm_per_s": -2.48, "quadrupole_coupling_mm_per_s": 0.74, "Vzz_1e21_V_per_m2": -1.68, "asymmetry": 0.88, "Vzz_axis": "along a (towards a neighbouring Au)"}, "Sb2": {"isomer_shift_mm_per_s": -1.95, "quadrupole_coupling_mm_per_s": 1.41, "Vzz_1e21_V_per_m2": -3.21, "asymmetry": 0.34, "Vzz_axis": "along c"}}, "mean_isomer_shift_mm_per_s": -2.13}, "structure": {"cell": {"a": 5.881, "b": 8.298, "c": 4.166}, "sites": [["Au", "2a", 0, 0, 0], ["Sb", "2b", 0.5, 0, 0], ["Sb", "4j", 0, 0.2274, 0.5]], "relaxed_in": "r²SCAN+rVV10", "starting_structure": "a calculated one from the Alexandria database"}, "ground_state": {"method": "r²SCAN+rVV10", "program": "dft", "energy_above_hull_meV_per_atom": 51, "magnetic_order": "none"}, "notes_on_the_results": {"notes": ["At Sb1, a coarser mesh of k-points changes the quadrupole coupling by 0.07 mm/s.", "At Sb2, a coarser mesh of k-points changes the quadrupole coupling by 0.15 mm/s.", "By Löwdin's projections, Sb1's valence shell holds 1.81 s and 3.27 p electrons, of which the p orbital along the axis of Vzz holds 1.22 electrons, and the two across it 1.03 each on average; Sb2's valence shell holds 1.76 s and 3.28 p electrons, of which the p orbital along the axis of Vzz holds 1.15 electrons, and the two across it 1.06 each on average. These counts move charge from anions to cations, so they compare only between sites with like neighbours, and to about 0.03 electron. In our tests an imbalance of under 0.2 electron followed the gradient poorly. In a few test crystals an s electron was worth about −19 mm/s of shift, and a p electron +1.", "The remaining notes are on the crystal's structure and ground state.", "Another structure of this formula, one from Alexandria in space group R-3m, lies 9 meV per atom below the crystal."]}, "run_times": {"this_property": ["r²SCAN+rVV10 single point with electric field gradients, 2 runs (4 atoms): 17 s (3,920 k-points) and 39 s (10,108 k-points) on 16 vCPUs (Intel Xeon).", "r²SCAN+rVV10 single point (4 atoms, 2,112 k-points): 12 s on 16 vCPUs (Intel Xeon).", "Together these used 18 vCPU-minutes."]}}